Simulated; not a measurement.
{"material": "amorphous SiO₂/largely crystalline HfO₂ with an oxide layer of 50% Al and 50% Ca, at 3.6×10¹⁴ cations/cm²", "family": "thinner and thicker dipole layers between amorphous silica and largely crystalline hafnia", "design": {"dopant": "Al", "codopant": "Ca", "share": 50, "cations": 4}, "added_cations_1e14_per_cm2": {"Al": 1.81, "Ca": 1.81}, "method": "Learned potentials made this structure. NEP89 quenched the two films, and PET-MAD relaxed them, and then, with every mass set to 25 u, melted the middle of the stack at 5000 K, held it at 3200 K for 4.5 ps, cooled it to 1400 K in 9 ps and then to 100 K, and relaxed it. r²SCAN at 500 eV (PAW, Γ point, dipole correction) then relaxed it for up to 12 steps, towards 0.12 eV/Å. Atoms tagged 0 stayed where the potentials put them, and those tagged 2 moved as one body. The undoped stacks' and crystalline oxides' values were calculated beforehand in the DFT code, with the same PAW files. A threshold shift is the vacuum step of a blank, which is the same stack with a layer of HfO₂, less this stack's. The blank's layer has as many cations as this one. What HSE06 adds to the blank is taken from a blank with eight. No cell was tested for whether bonds still join the silica to the hafnia.", "check_against_measurements": "At this dose the method failed its check. With La, Al and Y, mean shifts from the blank were 0.165 V off, where predicting no shift gives 0.166, though the three came out in the measured order. From the stack with no layer, which wasn't the check's zero, they were 0.05 V off. The measured values were interpolated or scaled from other doses, and the other elements and quantities are unchecked at this one. Measured with Al alone, in other stacks: +40 mV for each 10¹⁴/cm² (Suarez-Segovia et al., IEEE Electron Device Letters), and +0.12 V for 0.56 nm of its oxide (Zheng et al., IEEE Transactions on Electron Devices, 2022). No measured shift was compared for Ca.", "limits": "There is no silicon channel, gate metal or fixed charge, and the layer was put at the interface by hand. The potentials have no explicit long-range electrostatics. PET-MAD's energies favour large dipoles more than r²SCAN's do, so it probably exaggerates differences between layers. The slab's free faces can set its gap. The melt's height is fixed by an assumed volume for each oxide, which the added thickness mostly repeats.", "note": "This is one small glass. Its step scatters from glass to glass by 0.6 to 1.2 V, depending on the layer, so only the mean of many is a prediction. A state's shares are as the DFT code divides it among the atoms, and another division would give other shares.", "zero_of_the_shifts": "The blank only adds HfO₂ to HfO₂, which should shift nothing, yet its vacuum step lies 0.21 ± 0.05 V from that of the stack with no layer, for an unknown cause. So the zero of these shifts is unsure by about that much, and those from the blank were mostly more negative than the measured ones.", "threshold_shift_of_all_cells_V": {"mean": -0.305, "standard_error": 0.076, "cells": 128, "mean_from_the_stack_with_no_layer": -0.091}, "r2SCAN": {"vacuum_step_hafnia_less_silica_eV": -1.187, "slab_gap_eV": 4.57, "highest_filled_state_shares": {"O": 0.95, "Si": 0.0, "Hf": 0.04, "Ca": 0.0, "Al": 0.0}, "lowest_empty_state_shares": {"O": 0.4, "Si": 0.0, "Hf": 0.6, "Ca": 0.0, "Al": 0.0}, "threshold_shift_V": 0.228, "largest_force_left_eV_per_angstrom": 0.057, "dopants": {"Al": {"effective_coordination_number": 3.38, "oxygen_bond_angstrom": 1.772, "share_of_its_oxygens_on_Si": 0.71, "share_of_its_oxygens_on_Hf": 0.43}, "Ca": {"effective_coordination_number": 4.79, "oxygen_bond_angstrom": 2.32, "share_of_its_oxygens_on_Si": 0.4, "share_of_its_oxygens_on_Hf": 0.9}}, "Si_O_Si_bridges": 40, "oxygens_on_one_Si": 16, "O_O_bonds": 0}, "structure_from_the_learned_potentials": {"cell_angstrom": [10.5, 10.5, 28.0], "elements": "O O O Si O O Si Si O O O O O O Si O O Si Si O O O Si O O Si Si Si Si O O O Si Si O O O O O O O O O Si O Si O O O O O O Si Si Si O Si O Si O Si O O Si O Si Si O O O O O O O Hf O O O Hf O O O Hf O O O O Hf Hf Hf O Hf Hf Hf O Hf Hf O Hf O Hf Hf O O O Hf Hf O O O O O Hf O O O Hf O O O Hf Hf O Hf O Hf Hf O O O O O O O O O Hf O O O O O O O O Ca Al O O O Al Ca O", "tags": "001010111011001110000110000011110101011110001100110011000111111100001100212122211211121222112121112111212212211112122212222121111112221122221212111111111", "positions_angstrom": [[1.993, 1.491, 9.076], [4.124, 2.274, 7.679], [3.743, 0.535, 11.756], [9.264, 4.665, 6.155], [0.404, 0.539, 15.02], [5.684, 2.677, 5.648], [6.163, 10.239, 9.015], [4.222, 1.439, 12.98], [9.15, 0.06, 11.009], [8.797, 4.752, 7.71], [1.396, 10.367, 10.996], [0.876, 5.916, 10.127], [2.145, 7.383, 8.139], [10.11, 0.345, 8.832], [6.265, 5.34, 10.817], [6.079, 8.617, 12.708], [3.346, 3.478, 10.015], [0.971, 0.713, 8.069], [4.201, 2.12, 6.073], [4.209, 0.537, 5.711], [8.827, 8.846, 6.165], [3.524, 2.924, 12.723], [10.476, 9.958, 10.319], [0.707, 1.694, 6.786], [6.186, 9.282, 6.144], [2.077, 8.446, 6.907], [9.853, 7.606, 6.474], [4.667, 9.713, 6.532], [3.545, 4.027, 11.51], [6.254, 7.432, 15.13], [7.642, 5.388, 11.653], [6.676, 4.743, 9.35], [0.854, 7.152, 9.104], [8.619, 4.508, 12.613], [7.365, 2.613, 7.779], [5.084, 4.508, 11.571], [4.688, 10.034, 8.121], [3.705, 8.57, 11.244], [2.221, 9.422, 13.246], [0.359, 8.406, 10.079], [1.416, 10.037, 17.104], [10.065, 7.369, 8.101], [2.804, 2.816, 5.5], [7.881, 3.848, 8.696], [6.564, 1.072, 9.808], [7.092, 2.001, 13.783], [1.689, 9.894, 7.511], [1.978, 3.761, 7.777], [10.13, 4.37, 11.959], [5.588, 6.787, 10.789], [3.549, 8.567, 6.231], [7.71, 10.076, 8.168], [1.85, 7.181, 15.868], [0.762, 5.542, 11.735], [2.926, 2.761, 8.646], [8.186, 3.61, 5.482], [1.425, 3.113, 6.392], [6.086, 9.092, 10.112], [6.682, 8.695, 14.227], [8.442, 8.699, 14.288], [5.329, 8.297, 11.277], [8.16, 0.848, 14.011], [7.273, 4.991, 18.134], [2.71, 9.782, 11.779], [9.304, 6.249, 5.738], [7.235, 2.443, 6.156], [7.643, 9.903, 6.557], [7.726, 0.898, 5.866], [8.66, 2.964, 9.827], [2.305, 4.974, 12.014], [0.268, 4.088, 5.822], [0.856, 7.983, 5.923], [8.363, 4.806, 22.466], [7.099, 7.96, 17.761], [1.819, 3.054, 22.09], [9.298, 1.238, 18.801], [8.361, 1.307, 22.461], [0.348, 10.055, 20.704], [9.734, 8.304, 20.991], [9.514, 6.271, 16.479], [4.613, 6.495, 17.015], [0.346, 3.056, 20.702], [9.685, 6.992, 14.454], [6.378, 2.51, 15.151], [3.912, 10.25, 16.63], [3.07, 10.062, 20.506], [4.009, 8.396, 18.742], [1.82, 10.055, 22.092], [1.82, 6.553, 22.085], [7.07, 6.554, 22.093], [9.53, 3.111, 16.895], [0.374, 4.718, 17.075], [4.486, 8.306, 20.988], [0.203, 1.255, 17.155], [3.114, 8.306, 22.458], [5.31, 8.424, 16.711], [8.481, 6.596, 18.259], [6.036, 9.885, 15.145], [7.067, 3.054, 22.09], [1.644, 7.07, 17.471], [8.21, 3.21, 18.409], [3.265, 6.371, 18.441], [0.671, 1.305, 22.518], [4.317, 4.632, 18.885], [3.114, 4.804, 22.456], [9.734, 1.305, 20.99], [2.256, 9.973, 15.134], [5.923, 8.308, 22.518], [5.596, 3.053, 20.7], [1.565, 5.593, 15.422], [6.253, 10.234, 17.705], [9.031, 10.4, 16.642], [2.916, 10.244, 18.427], [3.072, 6.556, 20.502], [1.627, 1.428, 18.674], [5.598, 6.556, 20.704], [4.481, 1.304, 20.99], [0.673, 4.807, 22.516], [0.706, 8.141, 15.185], [8.322, 10.055, 20.507], [7.069, 10.055, 22.09], [9.732, 4.805, 20.991], [8.364, 8.305, 22.464], [2.963, 3.001, 18.328], [0.673, 8.302, 22.517], [5.457, 1.251, 16.55], [8.108, 9.857, 18.331], [5.819, 1.499, 12.881], [0.306, 6.704, 12.77], [3.166, 8.089, 15.543], [1.87, 4.734, 18.396], [8.32, 6.555, 20.508], [0.348, 6.554, 20.696], [5.922, 4.804, 22.515], [4.206, 1.301, 18.803], [9.713, 4.881, 18.836], [4.485, 4.804, 20.986], [5.92, 1.304, 22.517], [3.067, 3.05, 20.503], [3.113, 1.306, 22.466], [1.449, 2.916, 16.617], [8.318, 3.058, 20.506], [9.415, 8.345, 18.886], [5.6, 10.056, 20.697], [8.745, 5.324, 14.001], [5.7, 4.548, 16.722], [9.236, 10.366, 14.881], [3.525, 1.089, 14.42], [4.099, 2.902, 16.615], [6.621, 2.366, 17.745], [8.304, 1.256, 9.987], [2.655, 3.378, 14.844], [7.878, 3.113, 12.893]]}, "structure_after_r2SCAN": {"cell_angstrom": [10.5, 10.5, 28.0], "elements": "O O O Si O O Si Si O O O O O O Si O O Si Si O O O Si O O Si Si Si Si O O O Si Si O O O O O O O O O Si O Si O O O O O O Si Si Si O Si O Si O Si O O Si O Si Si O O O O O O O Hf O O O Hf O O O Hf O O O O Hf Hf Hf O Hf Hf Hf O Hf Hf O Hf O Hf Hf O O O Hf Hf O O O O O Hf O O O Hf O O O Hf Hf O Hf O Hf Hf O O O O O O O O O Hf O O O O O O O O Ca Al O O O Al Ca O", "tags": "001010111011001110000110000011110101011110001100110011000111111100001100212122211211121222112121112111212212211112122212222121111112221122221212111111111", "positions_angstrom": [[1.993, 1.491, 9.076], [4.124, 2.274, 7.679], [3.842, 0.422, 11.635], [9.264, 4.665, 6.155], [0.602, 0.366, 14.9], [5.684, 2.677, 5.648], [6.176, 10.222, 9.008], [4.362, 1.295, 12.865], [9.177, 0.046, 11.014], [8.797, 4.752, 7.71], [1.454, 10.322, 10.907], [0.949, 5.892, 10.094], [2.145, 7.383, 8.139], [10.11, 0.345, 8.832], [6.331, 5.282, 10.831], [6.155, 8.598, 12.606], [3.433, 3.463, 9.983], [0.971, 0.713, 8.069], [4.201, 2.12, 6.073], [4.209, 0.537, 5.711], [8.827, 8.846, 6.165], [3.645, 2.78, 12.64], [10.489, 9.943, 10.305], [0.707, 1.694, 6.786], [6.186, 9.282, 6.144], [2.077, 8.446, 6.907], [9.853, 7.606, 6.474], [4.667, 9.713, 6.532], [3.64, 3.947, 11.492], [6.483, 7.32, 14.958], [7.735, 5.319, 11.62], [6.673, 4.725, 9.338], [0.854, 7.152, 9.104], [8.726, 4.395, 12.53], [7.365, 2.613, 7.779], [5.17, 4.437, 11.598], [4.688, 10.034, 8.121], [3.761, 8.485, 11.119], [2.285, 9.294, 13.107], [0.326, 8.374, 10.092], [1.636, 9.828, 16.963], [10.065, 7.369, 8.101], [2.804, 2.816, 5.5], [7.881, 3.848, 8.696], [6.572, 1.033, 9.836], [7.238, 1.87, 13.672], [1.689, 9.894, 7.511], [1.978, 3.761, 7.777], [10.224, 4.264, 11.853], [5.643, 6.714, 10.793], [3.549, 8.567, 6.231], [7.71, 10.076, 8.168], [2.047, 6.971, 15.704], [0.851, 5.442, 11.678], [2.926, 2.761, 8.646], [8.186, 3.61, 5.482], [1.425, 3.113, 6.392], [6.146, 8.994, 10.014], [6.855, 8.621, 14.082], [8.607, 8.612, 14.11], [5.386, 8.238, 11.2], [8.35, 0.761, 13.905], [7.518, 4.77, 18.004], [2.772, 9.696, 11.655], [9.304, 6.249, 5.738], [7.235, 2.443, 6.156], [7.643, 9.903, 6.557], [7.726, 0.898, 5.866], [8.665, 2.954, 9.815], [2.383, 4.866, 11.986], [0.268, 4.088, 5.822], [0.856, 7.983, 5.923], [8.614, 4.588, 22.318], [7.358, 7.745, 17.593], [2.07, 2.835, 21.942], [9.544, 1.019, 18.659], [8.612, 1.088, 22.313], [0.599, 9.836, 20.556], [9.985, 8.085, 20.843], [9.735, 6.067, 16.361], [4.855, 6.297, 16.845], [0.597, 2.837, 20.554], [9.774, 6.864, 14.378], [6.536, 2.356, 15.048], [4.136, 10.006, 16.497], [3.322, 9.843, 20.358], [4.27, 8.176, 18.601], [2.071, 9.836, 21.944], [2.071, 6.334, 21.937], [7.322, 6.335, 21.945], [9.747, 2.904, 16.745], [0.594, 4.503, 16.938], [4.737, 8.088, 20.84], [0.432, 1.046, 17.023], [3.365, 8.088, 22.31], [5.564, 8.225, 16.591], [8.715, 6.383, 18.133], [6.253, 9.785, 15.048], [7.318, 2.835, 21.942], [1.913, 6.891, 17.318], [8.447, 2.994, 18.268], [3.515, 6.163, 18.282], [0.922, 1.086, 22.37], [4.558, 4.42, 18.733], [3.365, 4.585, 22.308], [9.985, 1.086, 20.842], [2.453, 9.771, 15.003], [6.174, 8.089, 22.37], [5.847, 2.834, 20.552], [1.79, 5.368, 15.303], [6.486, 10.008, 17.605], [9.236, 10.203, 16.495], [3.146, 10.022, 18.285], [3.324, 6.337, 20.354], [1.862, 1.203, 18.545], [5.849, 6.337, 20.555], [4.732, 1.085, 20.842], [0.924, 4.588, 22.368], [0.858, 7.919, 15.086], [8.573, 9.836, 20.359], [7.32, 9.836, 21.942], [9.983, 4.586, 20.843], [8.615, 8.086, 22.316], [3.18, 2.79, 18.197], [0.924, 8.083, 22.368], [5.669, 1.032, 16.459], [8.353, 9.642, 18.193], [5.958, 1.35, 12.781], [0.393, 6.589, 12.715], [3.345, 7.876, 15.313], [2.112, 4.541, 18.237], [8.572, 6.336, 20.36], [0.599, 6.335, 20.548], [6.173, 4.586, 22.367], [4.448, 1.079, 18.637], [9.966, 4.667, 18.695], [4.736, 4.586, 20.838], [6.171, 1.085, 22.368], [3.318, 2.831, 20.355], [3.364, 1.087, 22.318], [1.669, 2.705, 16.511], [8.569, 2.839, 20.358], [9.66, 8.13, 18.743], [5.851, 9.837, 20.549], [8.881, 5.162, 13.94], [5.932, 4.314, 16.604], [9.423, 10.243, 14.734], [3.692, 0.9, 14.3], [4.308, 2.686, 16.495], [6.867, 2.142, 17.621], [8.314, 1.248, 10.008], [2.866, 3.209, 14.766], [7.972, 2.996, 12.757]]}, "run_times": ["melt and quench of 2 cells with the learned potential PET-MAD, 64 runs (153 atoms): 3,004 to 7,152 s each on 4 vCPUs (AMD EPYC).", "r²SCAN relaxation, 128 runs (153 atoms): 80 to 699 s each on 16 vCPUs (AMD EPYC, Intel Xeon).", "HSE06 single point, 4 runs (153 atoms): 375 to 753 s each on 16 vCPUs (AMD EPYC, Intel Xeon)."]}